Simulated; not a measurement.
{"formula": "Hf2Zr8Ti", "space_group": "C2/m", "property": "Bader charges", "method": {"name": "r²SCAN, with Bader's analysis of the density", "program": "our DFT code", "known_error": "In our tests on over 100 crystals, our DFT code's and VASP's mean charges of an element differed by 0.01 e in the median, and by about 0.3 e at most, in perchlorates, where our DFT code's match a calculation with all the electrons."}, "notes": ["Sites are numbered by element in the order of the structure's list, and are given only where an element's atoms differ by 0.05 e or more.", "A Bader charge is not an oxidation state: in a salt it's usually smaller, and in an alloy it also counts how the atoms share the space.", "Our own script averages the atoms' charges, and gives any maximum of the density on a bond between two like atoms of a non-metal or metalloid to those atoms.", "Electrons between the atoms, as in an electride, count as an atom's unless the density has a maximum there.", "The values leave out spin–orbit coupling.", "The remaining notes are on the crystal's structure and ground state.", "r²SCAN can give a metal moments that are too large, or that the real one lacks, and can choose the wrong order."], "structure": {"cell": {"a": 17.146, "b": 5.057, "c": 5.776, "beta": 86.46}, "sites": [["Hf", "4i", 0.4553, 0, 0.2706], ["Zr", "4i", 0.0771, 0, 0.3998], ["Zr", "4i", 0.1632, 0, 0.8634], ["Zr", "4i", 0.2613, 0, 0.3349], ["Zr", "4i", 0.3525, 0, 0.81], ["Ti", "2a", 0, 0, 0]], "relaxed_in": "r²SCAN", "starting_structure": "a calculated one from the Alexandria database"}, "values": {"mean_charges_e": {"Hf": 0.14, "Zr": -0.01, "Ti": -0.2}, "charges_of_unlike_sites_e": {"Zr1": -0.28, "Zr2": -0.13, "Zr3": 0.07, "Zr4": 0.31}, "mean_basin_volumes_Å3": {"Hf": 23.3, "Zr": 23.1, "Ti": 18.6}}, "ground_state": {"method": "r²SCAN", "program": "our DFT code", "energy_above_hull_meV_per_atom": 96, "magnetic_order": "antiferromagnetic"}, "run_times": {"this_property": ["Our DFT code, r²SCAN single point with Bader charges (22 atoms, 196 k-points, spin-polarised): 2.7 min on 16 vCPUs (Intel Xeon)."]}}